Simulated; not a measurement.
{"formula": "Sr3CaNi2W2O12", "space_group": "P1", "property": "relaxed structure and formation energy", "method": {"name": "r²SCAN+U (U = 2.4 eV on Ni and 3 eV on W)", "program": "dft", "known_error": "On oxides and halides with a U in our tests, it missed measured formation enthalpies by 0.03 eV per atom and volumes by 1% on average. Its competing phases and elements may have used any of our builds. Put on one zero, their energies agreed within 0.13 meV per atom in nine of ten, but about one magnetic run in fifty ended in another state."}, "notes": ["A learned potential took the relaxation's first steps, and DFT finished it. No distortion of lower symmetry was looked for, except any that an order of spins or orbitals brings, so the crystal may be unstable against one.", "The values with spin–orbit coupling rest on a further run, with no atom moved and the spins started along c. All the others leave it out.", "The hull is built from a list of measured and predicted phases of these elements, in the same method. Most of those were relaxed by a learned potential and then loosely by DFT, which in a few left the potential's cell as it was.", "The energies of the metals with a U, and of O₂, F₂ and Cl₂, each have a shift that is fitted to measured formation enthalpies.", "A label such as Sr1 counts that element's sites, in the structure's order.", "The formation energy is relative to fcc Sr (ferromagnetic in r²SCAN, unlike the real metal; the moments lower that metal by about 8 meV per Sr atom), fcc Ca, Ni's fitted energy, W's fitted energy and O₂'s fitted energy.", "Our list of phases has no other structure of this formula, so none was compared.", "The relaxed crystal is itself among the listed phases, one from the Materials Project.", "The formation energy isn't corrected for spin–orbit coupling.", "In our tests on oxides of divalent Mn or Ni, the gap in r²SCAN with a U was mostly too narrow, by up to 1.8 eV.", "r²SCAN+U can choose the wrong magnetic order, or give one to a crystal that really has none."], "values": {"formation_energy_eV_per_atom": -2.617, "energy_above_hull_meV_per_atom": 10, "band_gap_eV": 3.52, "density_g_per_cm3": 6.71, "volume_Å3_per_atom": 12.13, "magnetic_order": "antiferromagnetic", "kind_of_order_is_decided_in_this_method": true, "net_moment_μB_per_formula_unit": 0.0, "band_gap_with_spin_orbit_eV": 3.46, "dimensions_of_bonding": 3, "is_polar": true, "nearest_neighbours_Å": {"W–O": 1.91, "Ni–O": 2.04, "Ca–O": 2.4, "Sr–O": 2.5}, "neighbours": {"Sr1 and Sr2": "10 O at 2.52 to 3.06 Å [more O from 3.16 Å]", "Sr3": "12 O at 2.50 to 3.13 Å [distorted SrO₁₂ cuboctahedron]", "Ca": "12 O (8 at 2.40 to 2.75 and 4 at 3.16 to 3.20 Å) [distorted CaO₁₂ cuboctahedron]", "Ni1 and Ni2": "6 O at 2.04 to 2.10 Å [NiO₆ octahedron]", "W1 and W2": "6 O at 1.91 to 1.93 Å [WO₆ octahedron]", "O1": "1 W at 1.92 Å, 1 Ni at 2.08 Å (W–O–Ni 163°) and 4 Sr at 2.50 to 3.06 Å", "O2 and O3": "1 W at 1.92 Å, 1 Ni at 2.06 Å (W–O–Ni 164°), 3 Sr (2 at 2.54 to 2.75 and 1 at 3.12 to 3.13 Å) and 1 Ca at 2.68 to 2.71 Å", "O4, O5 and O12": "1 W at 1.92 to 1.93 Å, 1 Ni at 2.06 to 2.10 Å (W–O–Ni 155 to 157°), 1 Ca at 2.40 to 2.45 Å and 2 Sr at 2.69 to 2.91 Å", "O6": "1 W at 1.93 Å, 1 Ni at 2.08 Å (W–O–Ni 162°) and 4 Sr (2 at 2.52 to 2.59 and 2 at 3.01 to 3.06 Å)", "O7": "1 W at 1.91 Å, 1 Ni at 2.04 Å (W–O–Ni 160°), 2 Ca at 2.44 and 3.16 Å and 2 Sr at 2.52 and 3.06 Å", "O8 and O9": "1 W at 1.92 Å, 1 Ni at 2.07 Å (W–O–Ni 160 to 161°), 2 Sr at 2.50 to 2.69 Å and 1 Ca at 2.75 Å", "O10 and O11": "1 W at 1.91 Å, 1 Ni at 2.05 to 2.06 Å (W–O–Ni 161 to 162°) and 3 Sr at 2.53 to 2.79 Å"}, "shortest_distances_of_other_pairs_Å": {"Ca–W": 3.24, "Ca–Ni": 3.24, "Sr–Ni": 3.3, "Sr–W": 3.3, "Sr–Ca": 3.84, "Sr–Sr": 3.88, "Ni–W": 3.89}, "lowest_mixture_of_other_formulas": [{"formula": "Sr2NiWO6", "space_group": "I4/m", "share_of_atoms": 0.75, "formation_energy_eV_per_atom": -2.628, "structure_is_from": "the Materials Project"}, {"formula": "Ca2NiWO6", "space_group": "P2_1/c", "share_of_atoms": 0.25, "formation_energy_eV_per_atom": -2.625, "structure_is_from": "the Materials Project"}], "energy_above_that_mixture_meV_per_atom": 10}, "structure": {"cell": {"a": 5.553, "b": 5.56, "c": 7.855, "alpha": 90.08, "beta": 90.03, "gamma": 90}, "sites": [["Sr", "1a", 0, 0, 0], ["Sr", "1a", 0.009, 0.0439, 0.5013], ["Sr", "1a", 0.5072, 0.5047, 0.0009], ["Ca", "1a", 0.5015, 0.5581, 0.4992], ["Ni", "1a", 0.0055, 0.5227, 0.7491], ["Ni", "1a", 0.5053, 0.0252, 0.2519], ["W", "1a", 0.0039, 0.523, 0.2538], ["W", "1a", 0.5072, 0.0241, 0.748], ["O", "1a", 0.0574, 0.5174, 0.0118], ["O", "1a", 0.2194, 0.7913, 0.2767], ["O", "1a", 0.2373, 0.81, 0.7276], ["O", "1a", 0.2786, 0.3185, 0.2933], ["O", "1a", 0.3039, 0.2991, 0.7086], ["O", "1a", 0.4516, 0.0422, 0.9896], ["O", "1a", 0.5579, 0.9927, 0.5085], ["O", "1a", 0.7178, 0.7543, 0.7816], ["O", "1a", 0.7388, 0.7382, 0.2201], ["O", "1a", 0.7782, 0.233, 0.7716], ["O", "1a", 0.7967, 0.2511, 0.2277], ["O", "1a", 0.9328, 0.5263, 0.4924]], "relaxed_in": "r²SCAN+U (U = 2.4 eV on Ni and 3 eV on W)", "before_relaxation": {"source": "a calculated one from the Materials Project", "space_group": "P1", "cell": {"a": 5.623, "b": 5.651, "c": 7.958, "alpha": 90.1, "beta": 90.04, "gamma": 90.1}, "sites": [["Sr", "1a", 0, 0, 0], ["Sr", "1a", 0.0104, 0.0541, 0.5017], ["Sr", "1a", 0.5105, 0.5045, 0.0009], ["Ca", "1a", 0.5001, 0.5673, 0.4993], ["Ni", "1a", 0.006, 0.5276, 0.7488], ["Ni", "1a", 0.5062, 0.03, 0.2521], ["W", "1a", 0.0049, 0.5282, 0.2539], ["W", "1a", 0.5077, 0.0286, 0.7483], ["O", "1a", 0.065, 0.5308, 0.0117], ["O", "1a", 0.2183, 0.7985, 0.2836], ["O", "1a", 0.2353, 0.8163, 0.7224], ["O", "1a", 0.2817, 0.3247, 0.2942], ["O", "1a", 0.3064, 0.3061, 0.7075], ["O", "1a", 0.446, 0.0463, 0.9902], ["O", "1a", 0.565, 0.9986, 0.5084], ["O", "1a", 0.7164, 0.7567, 0.784], ["O", "1a", 0.7365, 0.7411, 0.219], ["O", "1a", 0.7818, 0.2363, 0.777], ["O", "1a", 0.7993, 0.2539, 0.2215], ["O", "1a", 0.9274, 0.5236, 0.4928]]}}, "notes_on_the_results": {"notes": ["Through its 10 O, Sr1 shares faces with 3 Sr, 2 Ni and 2 W, edges with 3 Sr, 2 Ni and 2 W, and corners with 4 Sr and 6 Ca. Through its 10 O, Sr2 shares faces with 3 Ca, 2 Ni and 2 W, edges with 2 Sr, 1 Ca, 2 Ni and 2 W, and corners with 10 Sr. Through its 12 O, Sr3 shares faces with 3 Sr, 2 Ca, 4 Ni and 4 W, an edge with 1 Sr, and corners with 10 Sr. Through its 12 O, Ca shares faces with 5 Sr, 4 Ni and 4 W, an edge with 1 Sr, and corners with 6 Sr and 4 Ca. Through its 6 O, each Ni shares faces with 4 Sr and 2 Ca, edges with 2 Sr, and corners with 6 W. Through its 6 O, each W shares faces with 4 Sr and 2 Ca, edges with 2 Sr, and corners with 6 Ni.", "Occupations of the d shells' natural orbitals, out of 1 for each spin, with U = 2.4 eV on Ni and 3 eV on W: Ni1, majority 1.00 × 3, 0.99 × 2 and minority 0.99 × 3, 0.14 × 2; Ni2, majority 1.00 × 3, 0.99 × 2 and minority 0.99 × 3, 0.14 × 2; W1, 0.40 × 2, 0.36, 0.35 × 2 in both spins; W2, 0.40, 0.39, 0.36, 0.35 × 2 in both spins.", "Whether the band gap is direct is left open, since the calculated cell, of 40 atoms, is nearly 4 copies of a smaller one, whose bands it folds together."]}, "run_times": {"relaxation_and_ground_state": ["The learned potential PET-OMat, first guess at the structure, which DFT may not use (20 atoms): 14 s on 4 vCPUs (AMD EPYC).", "r²SCAN+U single point, 21 runs (spin-polarised): from 12 s (20 atoms, 36 k-points, light settings) to 2.3 min (40 atoms, 90 k-points) on 16 vCPUs (AMD EPYC), summing to 9.9 min.", "r²SCAN+U single point (20 atoms, 36 k-points, light settings): 16 s on 4 vCPUs (AMD EPYC).", "r²SCAN+U relaxation (20 atoms, 36 k-points, spin-polarised, 5 steps): 19 s on 16 vCPUs (AMD EPYC).", "r²SCAN+U single point with band energies, 4 runs (40 atoms, spin-polarised): from 36 s (12 k-points, bands at 11 k-points) to 4.4 min (90 k-points, bands at 110 k-points) on 16 vCPUs (AMD EPYC), summing to 11 min.", "r²SCAN+U+SOC single point with band energies (40 atoms, 12 k-points, bands at 11 k-points): 8.6 min on 16 vCPUs (AMD EPYC).", "Together these used 7.9 vCPU-hours."]}}